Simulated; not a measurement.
{"formula": "Fe5O7", "space_group": "Cm", "property": "electronic permittivity and Born charges", "method": {"name": "HSE06 perturbation theory, with the ions held, on the structure from r²SCAN+U (U = 2.5 eV on Fe), in its magnetic order", "program": "dft", "known_error": "In our tests of HSE06 on 15 magnetic insulators, beside four in which it gave no value or didn't finish, the electronic permittivity was typically 6% from the measured one, and no crystal's mean error was much over 10%, except in two compounds of Eu, whose values were 20 and 51% too high."}, "notes": ["The indices and the reflectance, at normal incidence, hold well below the gap and above the vibrations, and the polarisability is by Clausius and Mossotti's relation. A single permittivity is a mean over directions, and the single index and the reflectance follow from the mean electronic permittivity. The principal indices are listed lowest first, and the birefringence is their spread.", "Tensors have x along a and y in the plane of a and b, and a Born tensor is that of the atom at its site's listed position, with a row for each direction of the field. An element's sites are numbered in the structure's order.", "The structure's stability wasn't tested in HSE06.", "The remaining notes are on the crystal's structure and ground state.", "In our tests on oxides, the gap in r²SCAN with a U missed measured ones by 0.5 eV on average, and was about as often too wide as too narrow.", "r²SCAN+U can choose the wrong magnetic order, or give one to a crystal that really has none.", "With a U, an order of the d orbitals can distort a crystal far more than it really does."], "caution": "Some of these results are doubtful; see the notes after them.", "values": {"electronic_permittivity": 6.8, "refractive_index": 2.61, "principal_refractive_indices": [2.478, 2.589, 2.752], "birefringence": 0.274, "reflectance_below_the_gap": 0.199, "electronic_polarisability_Å3_per_formula_unit": 18.5, "electronic_permittivity_tensor": [[7.34, 0, 0.53], [0, 6.7, 0], [0.53, 0, 6.37]], "born_charges_e": [{"site": "Fe1", "mean": 3.89, "tensor": [[3.63, 0, 0.53], [0, 4.08, 0], [0.45, 0, 3.94]]}, {"site": "Fe2", "mean": 4.02, "tensor": [[4.45, 0, -0.43], [0, 4.08, 0], [-0.23, 0, 3.53]]}, {"site": "Fe3", "mean": 4.13, "tensor": [[4.17, 0, 1.08], [0, 4.26, 0], [0.29, 0, 3.95]]}, {"site": "Fe4", "mean": 3.97, "tensor": [[3.74, 0, -0.16], [0, 4.51, 0], [-0.03, 0, 3.67]]}, {"site": "Fe5", "mean": 2.27, "tensor": [[2.16, 0, -0.89], [0, 2.46, 0], [-0.37, 0, 2.19]]}, {"site": "O1", "mean": -2.63, "tensor": [[-2.57, 0, -0.5], [0, -2.46, 0], [-0.41, 0, -2.84]]}, {"site": "O2", "mean": -2.62, "tensor": [[-3.04, 0, 0.25], [0, -1.6, 0], [-0.41, 0, -3.21]]}, {"site": "O3", "mean": -2.62, "tensor": [[-2.4, 0, -0.32], [0, -2.9, 0], [-0.02, 0, -2.57]]}, {"site": "O4", "mean": -2.22, "tensor": [[-1.85, 0, 0.41], [0, -2.83, 0], [0.3, 0, -1.96]]}, {"site": "O5", "mean": -2.75, "tensor": [[-2.67, 0, 0.39], [0, -3.44, 0], [0.78, 0, -2.14]]}, {"site": "O6", "mean": -2.69, "tensor": [[-3.02, 0, -0.43], [0, -3.12, 0], [-0.82, 0, -1.94]]}, {"site": "O7", "mean": -2.75, "tensor": [[-2.6, 0, 0.07], [0, -3.04, 0], [0.46, 0, -2.61]]}]}, "structure": {"cell": {"a": 9.618, "b": 2.882, "c": 8.766, "beta": 105.06}, "sites": [["Fe", "2a", 0, 0, 0], ["Fe", "2a", 0.1067, 0, 0.4028], ["Fe", "2a", 0.2171, 0, 0.826], ["Fe", "2a", 0.4116, 0, 0.5965], ["Fe", "2a", 0.8072, 0, 0.2221], ["O", "2a", 0.062, 0, 0.6267], ["O", "2a", 0.1435, 0, 0.1955], ["O", "2a", 0.369, 0, 0.0422], ["O", "2a", 0.4572, 0, 0.3697], ["O", "2a", 0.6069, 0, 0.9083], ["O", "2a", 0.7632, 0, 0.4692], ["O", "2a", 0.844, 0, 0.7705]], "relaxed_in": "r²SCAN+U (U = 2.5 eV on Fe)", "starting_structure": "a calculated one from the Materials Project"}, "ground_state": {"method": "r²SCAN+U", "program": "dft", "energy_above_hull_meV_per_atom": 126, "magnetic_order": "ferrimagnetic"}, "notes_on_the_results": {"notes": ["Where the gap without exact exchange is narrow or closed, as it is here, HSE06's electronic permittivity can be far off.", "The remaining notes are on the crystal's structure and ground state.", "The crystal's relaxation began in space group C2/m with 12 atoms in the primitive cell, and didn't keep that symmetry."]}, "run_times": {"this_property": ["HSE06 single point (12 atoms, 80 k-points, spin-polarised): 2.9 min on 16 vCPUs (AMD EPYC).", "HSE06 DFPT permittivity and Born charges with their ground state (12 atoms, 80 k-points, spin-polarised): 34 min on 16 vCPUs (AMD EPYC).", "Together these used 9.8 vCPU-hours."]}}